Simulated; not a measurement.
{"formula": "Tm6SeO12", "space_group": "R-3", "property": "band gap", "method": {"name": "HSE06, without phonons or spin–orbit coupling", "program": "our DFT code", "known_error": "In our tests on six semiconductors with 4f electrons in the core, HSE06's gap was narrower than the measured one, mostly an edge of absorption, by 0.35 eV on average and by up to 0.6."}, "notes": ["HSE06's band edges were sought on its k-mesh, at points where the ground state's bands lie at or near their edges, and where its own levels pointed to a narrower gap. So a place that symmetry doesn't fix is usually taken from those bands, and is only rough.", "Real 4f levels can lie within the gap, and absorb light below it.", "Coordinates of k are in the reciprocal axes of the conventional cell.", "The remaining notes are on the crystal's structure and ground state.", "Tm is calculated as trivalent, with its 4f electrons held in the core, so their moment and levels are left out. Its PAW file is pslibrary's, regenerated with an added f projector that was set by agreement with VASP.", "Tm's empty 4f level may really lie below the conduction band, and narrow the gap."], "values": {"band_gap_eV": 3.85, "gap_type": "indirect", "valence_top_at": "near k = (0.43, −0.4, 0.24)", "conduction_bottom_at": "Γ", "least_direct_gap_eV": 4.0, "least_direct_gap_at": "Γ"}, "structure": {"cell": {"a": 9.496, "c": 9.11}, "sites": [["Tm", "18f", 0.044, 0.2555, 0.6441], ["Se", "3a", 0, 0, 0], ["O", "18f", 0.0333, 0.2255, 0.4024], ["O", "18f", 0.0433, 0.1799, 0.8911]], "relaxed_in": "r²SCAN", "starting_structure": "a calculated one from the Alexandria database"}, "ground_state": {"method": "r²SCAN", "program": "our DFT code", "energy_above_hull_meV_per_atom": 0, "band_gap_eV": 2.68, "magnetic_order_without_4f_moments": "none"}, "run_times": {"this_property": ["Our DFT code, HSE06 single point with band energies (19 atoms, 54 k-points, bands at 3 k-points): 2.5 min on 16 vCPUs (Intel Xeon)."]}}